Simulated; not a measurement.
{"formula": "Ca2Sb2O7", "space_group": "Imma", "property": "Raman spectrum", "method": {"name": "harmonic modes at Γ, from force constants, Born charges and Raman tensors by perturbation theory in r²SCAN, with Placzek's formula for a powder's areas at 532 nm and 300 K, off resonance", "program": "The DFT code, with our own scripts for the modes, their symmetries and their areas", "known_error": "In our tests on 40 insulators, half of 110 measured Raman lines were met within 1.4%, and nine in ten within 7%; the line of largest area was the one that is measured strongest in 8 of 10 crystals (whose spectra we took from memory), and no efficiency was set against a measured one."}, "notes": ["Strongest means of largest area. Widths aren't calculated, and a narrow line may stand taller.", "Only a few kinds of bond are examined in naming a mode's motion, so it may also stretch others.", "The values leave out spin–orbit coupling.", "The remaining notes are on the crystal's structure and ground state.", "The gap in r²SCAN is typically 20 to 30% too narrow, by our tests."], "caution": "Some of these results are doubtful; see the notes after them.", "values": {"lines_allowed_by_symmetry": 21, "strongest_line_cm-1": 624, "strongest_line_percent_of_area": 44, "strongest_line_efficiency_1e-9_per_cm_per_sr": 160, "total_efficiency_1e-9_per_cm_per_sr": 370, "lines": [{"frequency_cm-1": 148, "symmetry": "B1g", "area_percent_of_strongest": "<1", "kinetic_energy_and_motion": "O 100%"}, {"frequency_cm-1": 179, "symmetry": "B3g", "area_percent_of_strongest": 2, "kinetic_energy_and_motion": "O 100%"}, {"frequency_cm-1": 198, "symmetry": "B3g", "area_percent_of_strongest": 1, "kinetic_energy_and_motion": "O 100%"}, {"frequency_cm-1": 278, "symmetry": "B2g", "area_percent_of_strongest": 1, "kinetic_energy_and_motion": "O 100%"}, {"frequency_cm-1": 307, "symmetry": "Ag", "area_percent_of_strongest": 9, "kinetic_energy_and_motion": "O 100%"}, {"frequency_cm-1": 322, "symmetry": "B1g", "area_percent_of_strongest": 6, "kinetic_energy_and_motion": "O 100%"}, {"frequency_cm-1": 328, "symmetry": "Ag", "area_percent_of_strongest": 7, "kinetic_energy_and_motion": "O 100%"}, {"frequency_cm-1": 361, "symmetry": "B2g", "area_percent_of_strongest": 1, "kinetic_energy_and_motion": "O 100%"}, {"frequency_cm-1": 366, "symmetry": "B3g", "area_percent_of_strongest": 6, "kinetic_energy_and_motion": "O 100%"}, {"frequency_cm-1": 389, "symmetry": "B1g", "area_percent_of_strongest": 1, "kinetic_energy_and_motion": "O 100%"}, {"frequency_cm-1": 451, "symmetry": "B2g", "area_percent_of_strongest": "<1", "kinetic_energy_and_motion": "O 100%"}, {"frequency_cm-1": 461, "symmetry": "Ag", "area_percent_of_strongest": 6, "kinetic_energy_and_motion": "O 100%"}, {"frequency_cm-1": 472, "symmetry": "B3g", "area_percent_of_strongest": 1, "kinetic_energy_and_motion": "O 100%"}, {"frequency_cm-1": 473, "symmetry": "Ag", "area_percent_of_strongest": 77, "kinetic_energy_and_motion": "O 100%"}, {"frequency_cm-1": 584, "symmetry": "B3g", "area_percent_of_strongest": "<1", "kinetic_energy_and_motion": "O 100%; stretches Sb–O"}, {"frequency_cm-1": 620, "symmetry": "B1g", "area_percent_of_strongest": "<1", "kinetic_energy_and_motion": "O 100%; stretches Sb–O"}, {"frequency_cm-1": 624, "symmetry": "Ag", "area_percent_of_strongest": 100, "kinetic_energy_and_motion": "O 100%; stretches Sb–O"}, {"frequency_cm-1": 625, "symmetry": "B2g", "area_percent_of_strongest": "<1", "kinetic_energy_and_motion": "O 100%; stretches Sb–O"}, {"frequency_cm-1": 781, "symmetry": "B3g", "area_percent_of_strongest": 1, "kinetic_energy_and_motion": "O 100%; stretches Sb–O"}, {"frequency_cm-1": 819, "symmetry": "Ag", "area_percent_of_strongest": 6, "kinetic_energy_and_motion": "O 100%; stretches Sb–O"}, {"frequency_cm-1": 841, "symmetry": "B2g", "area_percent_of_strongest": "<1", "kinetic_energy_and_motion": "O 100%; stretches Sb–O"}], "optical_modes_by_where_symmetry_allows_them": {"Raman": "6Ag + 4B1g + 5B2g + 6B3g", "infrared": "13B1u + 11B2u + 10B3u", "neither Raman nor infrared": "8Au"}, "mean_electronic_permittivity": 3.65}, "structure": {"cell": {"a": 7.314, "b": 10.228, "c": 7.479}, "sites": [["Ca", "4a", 0, 0, 0], ["Ca", "4c", 0.25, 0.25, 0.25], ["Sb", "4b", 0, 0, 0.5], ["Sb", "4d", 0.25, 0.25, 0.75], ["O", "4e", 0, 0.25, 0.8472], ["O", "8h", 0, 0.0938, 0.2713], ["O", "16j", 0.2086, 0.1182, 0.5634]], "relaxed_in": "r²SCAN", "starting_structure": "a calculated one from the Materials Project"}, "ground_state": {"method": "r²SCAN", "program": "dft", "energy_above_hull_meV_per_atom": 0, "magnetic_order": "none"}, "notes_on_the_results": {"notes": ["The line at 473 cm⁻¹ is 77% as strong as the strongest, so the calculation's error could make them change places.", "In the vibration at 624 cm⁻¹, with the largest move of an atom taken as 0.1 Å, the first-order changes of length include −0.01 to +0.10 Å for Sb–O (1.96 to 2.00 Å long, and changing most at 1.96) and −0.07 to −0.02 Å for Ca–O (2.24 to 2.50 Å long, and changing most at 2.24).", "For the three strongest lines, the sites with at least 15% of the kinetic energy are: O2 (91%) in the Ag line at 624 cm⁻¹; O3 (62%) and O1 (32%) in the Ag line at 473 cm⁻¹; O3 (58%) and O2 (30%) in the Ag line at 307 cm⁻¹. An element's sites are numbered in the structure's order.", "A separate calculation of its harmonic spectrum, by frozen waves, found no imaginary mode at its own wavevectors.", "The remaining notes are on the crystal's structure and ground state.", "Only estimates put some other structures of this formula higher, so one may still be lower. They rest partly on a stored DFT result in the DFT code's r²SCAN+rVV10, shifted by a fit to the scale of the DFT code's r²SCAN, and partly on structures that a learned potential relaxed, and DFT didn't."]}, "run_times": {"this_property": ["r²SCAN DFPT Γ-point phonons, permittivity and Born charges with their ground state (22 atoms, 45 k-points, further k-points of its own for the field's response): 55 s on 16 vCPUs (AMD EPYC).", "r²SCAN DFPT Raman tensors and χ⁽²⁾ with their ground state (22 atoms, 3×3×3 k-mesh, further k-points of its own for the field's response): 91 s on 16 vCPUs (AMD EPYC).", "Together these used 39 vCPU-minutes."]}}